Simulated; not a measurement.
{"formula": "Zn2GaAsO6", "space_group": "C2/c", "property": "band gap under pressure", "method": {"name": "r²SCAN, from cells of slightly less and more volume with the shape and atoms relaxed, at 0 K", "program": "dft", "known_error": "In our tests of r²SCAN on nine mostly stiff crystals without moments, the gap's dE/d ln V was on average 1.0 eV from the measured one and its dE/dP 7 meV per GPa, though a soft crystal's error per GPa can be many times that."}, "notes": ["The remaining notes are on the crystal's structure and ground state.", "The gap in r²SCAN is typically 20 to 30% too narrow, by our tests."], "structure": {"cell": {"a": 9.515, "b": 8.683, "c": 5.108, "beta": 97.12}, "sites": [["Zn", "8f", 0.1846, 0.0968, 0.293], ["Ga", "4e", 0, 0.4123, 0.25], ["As", "4e", 0, 0.7642, 0.25], ["O", "8f", 0.102, 0.2611, 0.0728], ["O", "8f", 0.1066, 0.4097, 0.6214], ["O", "8f", 0.123, 0.1034, 0.6436]], "relaxed_in": "r²SCAN", "starting_structure": "a calculated one from the Alexandria database"}, "values": {"gap_slope_with_pressure_meV_per_GPa": 46.0, "gap_slope_with_log_volume_eV": -8.01, "least_direct_gap_slope_with_log_volume_eV": -7.36, "hydrostatic_bulk_modulus_GPa": 174}, "ground_state": {"method": "r²SCAN", "program": "dft", "energy_above_hull_meV_per_atom": 37, "band_gap_eV": 2.67, "magnetic_order": "none"}, "notes_on_the_results": {"notes": ["With 2% less and more volume (steps of 0.02 in ln V), and the shape and atoms relaxed, the pressure changes by +3.62 and −3.34 GPa, which is a bulk modulus of 174 GPa. Each 1% of volume changes a by 0.46%, b by 0.27% and c by 0.27%, and the angles too.", "The r²SCAN gap changes by +161 meV when squeezed and by −159 meV when stretched, so dE/d ln V is −8.01 eV and dE/dP is 46.0 meV per GPa.", "The least direct gap changes by +148 meV when squeezed and by −146 meV when stretched, so its dE/d ln V is −7.36 eV and its dE/dP is 42.3 meV per GPa."]}, "run_times": {"this_property": ["r²SCAN relaxation in a fixed cell, 7 runs (20 atoms, 196 k-points): from 14 s (2 steps) to 32 s (5 steps) on 16 vCPUs (AMD EPYC), summing to 2.4 min.", "r²SCAN single point with band energies, 3 runs (20 atoms, 48 k-points, bands at 60 k-points): 8 to 10 s each on 16 vCPUs (AMD EPYC), summing to 26 s.", "Together these used 46 vCPU-minutes."]}}